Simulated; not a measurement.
{"formula": "Pd12PtBi3", "space_group": "P4/mmm", "property": "electric field gradients and quadrupole couplings", "method": {"name": "r²SCAN", "program": "dft", "known_error": "In our tests on 74 crystals, 83 quadrupole couplings of various elements lay typically 10% from the measured ones, and within 25% four times in five, though small ones can be far off."}, "notes": ["Spin–orbit coupling is left out, which can move the gradients at and beside Pt and Bi. In our tests it moved some heavy elements' by next to nothing, and Bi's in Bi₂Se₃ by over half."], "caution": "Some of these results are doubtful; see the notes after them.", "structure": {"cell": {"a": 4.047, "c": 16.272}, "sites": [["Pd", "1a", 0, 0, 0], ["Pd", "1b", 0, 0, 0.5], ["Pd", "2g", 0, 0, 0.2511], ["Pd", "4i", 0, 0.5, 0.118], ["Pd", "4i", 0, 0.5, 0.3737], ["Pt", "1c", 0.5, 0.5, 0], ["Bi", "1d", 0.5, 0.5, 0.5], ["Bi", "2h", 0.5, 0.5, 0.236]], "relaxed_in": "r²SCAN", "starting_structure": "a calculated one from the Alexandria database"}, "values": {"sites": null}, "ground_state": {"method": "r²SCAN", "program": "dft", "energy_above_hull_meV_per_atom": 14, "magnetic_order": "none"}, "notes_on_the_results": {"notes": ["The gradients are for atoms at rest. Vzz is the tensor's principal value of largest size, in 10²¹ V/m², and η its asymmetry. C_Q is the size of eQVzz/h, for ²⁰⁹Bi, which has spin 9/2 and Q = −422 mb (arXiv:2503.19488). A site's number counts its element's sites in the structure's order. None is given as a value, since a gradient at Bi didn't settle.", "The gradient at Bi1 didn't settle, since its Vzz of about +0.27 changes by 0.28 on a coarser mesh of k-points.", "At Bi2, Vzz = −6.92 along c and η = 0, so ²⁰⁹Bi has C_Q = 70.6 MHz and its highest NQR line at 11.8 MHz.", "By Löwdin's projections, Bi2's p orbital along the axis of Vzz holds 1.04 electrons, and the two across it 0.99 each on average. These counts move charge from anions to cations, so they compare only between sites with like neighbours, and to about 0.03 electron. In our tests an imbalance of under 0.2 electron followed the gradient poorly.", "Vzz at other sites: Pd1 −1.86, Pd2 −9.27, Pd3 −9.29, Pd4 −3.74, Pd5 −8.38, Pt −10.1.", "At another element's site that isn't called unsure, a coarser mesh of k-points may change the gradient by up to a quarter, or by 0.04 × 10²¹ V/m² where it is small.", "The remaining notes are on the crystal's structure and ground state.", "Spin–orbit coupling takes the ground state's density of states at the Fermi level from 0.36 to 0.47 per eV per atom."]}, "run_times": {"this_property": ["r²SCAN single point with electric field gradients (16 atoms, 726 k-points, 800 eV cutoff): 74 s on 16 vCPUs (Intel Xeon).", "r²SCAN single point with electric field gradients (16 atoms, 324 k-points, 800 eV cutoff): 3.5 min on 4 vCPUs (Intel Xeon).", "r²SCAN single point (16 atoms, 864 k-points): 21 s on 16 vCPUs (AMD EPYC).", "Together these used 39 vCPU-minutes."]}}